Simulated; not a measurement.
{"material": "amorphous Zn₇₄In₁₆W₁₀ oxide", "family": "amorphous oxide semiconductors", "design": {"base": "Zn", "second": "In", "second_percent": 16, "third": "W", "third_percent": 10, "fourth": null, "fourth_percent": 0}, "nominal_atomic_percent": {"In": 7.02, "O": 56.14, "W": 4.39, "Zn": 32.46}, "method": "One cell of this glass, which learned potentials quenched from the melt and DFT then relaxed. One cell's values scatter about the glass's. Springs kept the hot anions from pairing. So fast a quench leaves more disorder than a real glass has, and the composition may really crystallise or unmix. VASP then calculated the cells in r²SCAN+rVV10 at one k-point, without spin. A cell counts as relaxed if no force is over 0.15 eV/Å. A learned potential proposes how the ions follow a strain or a field, and directions in which it slides are pinned. That can leave one cell's modulus a fifth too high. The moduli are Voigt's averages, an upper bound. Neighbours are counted within 1.32 times the cation's usual distance to its three nearest anions, and their means are over the cations. The mean bond length averages each kind of bond's median. The formation energy is from the elements' crystals and molecules, whose runs had their own cutoff and k-meshes, with no correction. The electrons' responses are plain r²SCAN's. ε∞ is from our DFT code, by perturbation theory on a 3×3×3 mesh, with the cells as VASP had relaxed them. The ions' part of κ is VASP's, with Born charges from a finite field at one k-point. The spectrum is VASP's, of independent electrons on a 3×3×3 mesh, with the empty bands raised by HSE06's shift. Tauc's line is fitted where α is 30,000 to 200,000 per cm, and no gap is given where it ends well below the cells' lowest transitions. The index is at 633 nm, from our DFT code's ε∞, with that spectrum's dispersion.", "check_against_measurements": {"summary": "Against measurements on dense films and bulk glasses of oxides and oxynitrides, this method's mean error, and its root-mean-square error in a change, were: density 1% low and 5% (45 cases); Young's modulus 18% low and 21% (29 cases); index 1% high and 3% (34 cases); dielectric constant κ 3% low and 37% (76 cases); Tauc gap 13% low and 23% (31 cases, and 1 with no value). Over amorphous materials of all sorts, they were 1% high and 2% for 50 bond lengths, and 1% high and 13% for 53 coordination numbers. No formation energy or thermal conductivity was compared. Those cases had ε∞ from VASP's finite field at one k-point, so the index and κ with our DFT code's ε∞ haven't been compared with measurements.", "properties": {"density": {"bar": "met", "least_change_taken_as_resolved": "12%"}, "Young's modulus": {"bar": "missed, with an error in a change of 21% (23% among films), against a bar of 11% and 64% for predicting no change", "least_change_taken_as_resolved": "26%"}, "refractive index": {"bar": "missed, with an error in a change of 4.1% among films, against a bar of 3.5% and 19% for predicting no change", "least_change_taken_as_resolved": "7%"}, "dielectric constant κ": {"bar": "missed, with an error in a change of 37% (45% among films), against a bar of 15% and 90% for predicting no change", "least_change_taken_as_resolved": "57%"}, "mean bond length": {"bar": "missed, with an error in a change of 2.7% among films, against a bar of 2% and 22% for predicting no change", "least_change_taken_as_resolved": "4%"}, "mean coordination number": {"bar": "missed, with an error in a change of 13% (15% among films), against a bar of 10% and 69% for predicting no change", "least_change_taken_as_resolved": "17%"}}}, "atoms_in_the_cell": {"In": 8, "O": 57, "W": 4, "Zn": 33}, "density_g_per_cm3": 6.194, "youngs_modulus_gpa": 91.406, "mean_coordination": 4.533, "mean_bond_length_angstrom": 2.001, "formation_energy_ev_per_atom": -1.705, "static_dielectric_constant": 14.528, "refractive_index": 2.15, "bulk_modulus_gpa": 99.066, "shear_modulus_gpa": 33.949, "electronic_dielectric_constant": 4.356, "hse06_gap_between_levels_at_gamma_ev": 2.86, "failures": [], "structure_from_the_learned_potential": {"cubic_cell_side_angstrom": 10.876, "positions_angstrom": {"In": [[2.326, 2.945, 4.922], [7.507, 8.396, 8.022], [6.53, 0.684, 1.968], [0.242, 7.01, 3.534], [1.717, 10.03, 4.889], [8.956, 0.135, 10.697], [9.129, 3.234, 10.706], [9.744, 6.0, 8.397]], "O": [[0.887, 9.719, 6.879], [5.975, 3.383, 4.393], [3.645, 10.495, 8.294], [6.097, 6.667, 4.468], [9.369, 5.994, 4.111], [9.048, 1.599, 9.177], [1.61, 8.435, 1.35], [6.421, 0.9, 6.77], [8.429, 9.146, 9.927], [9.289, 3.231, 4.116], [8.96, 7.325, 6.761], [3.335, 7.07, 7.383], [3.034, 0.233, 0.489], [0.73, 6.496, 7.647], [10.126, 4.234, 1.279], [0.918, 4.377, 5.867], [4.973, 5.484, 9.948], [3.681, 2.05, 6.202], [1.2, 1.156, 5.315], [1.485, 5.831, 2.451], [2.651, 4.503, 7.913], [10.515, 7.062, 10.383], [4.479, 5.42, 2.19], [10.533, 4.13, 9.241], [5.25, 2.299, 1.4], [1.516, 9.13, 9.498], [7.187, 4.843, 1.871], [7.269, 3.784, 9.867], [3.672, 8.04, 3.177], [7.465, 0.58, 3.884], [8.144, 10.008, 1.664], [2.519, 6.553, 10.233], [7.82, 6.393, 9.115], [1.46, 1.626, 8.709], [8.117, 8.858, 4.234], [6.17, 8.887, 6.254], [9.875, 8.199, 2.074], [5.661, 8.563, 9.03], [4.962, 10.285, 2.615], [1.614, 2.618, 2.955], [10.762, 8.91, 4.402], [3.542, 9.447, 5.696], [4.466, 2.333, 9.455], [2.168, 10.447, 2.887], [2.384, 3.698, 0.227], [5.69, 4.29, 7.096], [1.716, 6.928, 5.168], [8.581, 9.963, 6.991], [8.89, 4.5, 7.068], [3.393, 4.96, 5.148], [6.157, 0.043, 10.766], [8.015, 1.758, 0.859], [10.178, 0.295, 3.261], [9.754, 1.607, 6.535], [6.987, 7.363, 0.922], [0.038, 0.476, 0.504], [4.126, 8.741, 0.459]], "W": [[9.238, 9.62, 3.064], [3.522, 9.448, 2.018], [2.058, 5.83, 6.632], [1.3, 7.771, 10.625]], "Zn": [[3.544, 2.132, 0.459], [6.249, 2.166, 10.413], [5.357, 5.054, 5.321], [7.605, 2.424, 4.29], [3.115, 6.018, 3.458], [1.533, 3.599, 9.336], [7.241, 4.676, 8.111], [5.525, 2.485, 6.176], [3.613, 5.227, 0.479], [6.448, 8.938, 10.804], [9.901, 2.973, 7.829], [0.965, 0.979, 2.125], [3.324, 1.561, 8.013], [7.269, 10.333, 5.473], [5.009, 10.325, 6.948], [4.845, 8.181, 5.006], [7.957, 7.019, 5.091], [1.468, 0.271, 10.135], [4.498, 7.078, 9.001], [2.603, 8.988, 7.506], [10.103, 8.871, 6.395], [0.556, 0.761, 7.192], [8.833, 7.72, 0.363], [9.885, 4.585, 5.416], [5.622, 3.811, 2.484], [6.199, 6.5, 2.484], [10.33, 1.707, 4.645], [1.086, 4.05, 1.756], [8.91, 4.608, 2.684], [6.804, 5.549, 10.787], [4.463, 4.101, 8.626], [4.437, 10.418, 10.019], [8.198, 0.877, 7.598]]}}, "structure_relaxed_by_dft": {"cubic_cell_side_angstrom": 10.819, "positions_angstrom": {"In": [[2.333, 2.929, 4.886], [7.46, 8.348, 8.02], [6.513, 0.703, 1.949], [0.225, 7.033, 3.48], [1.698, 9.987, 4.874], [8.91, 0.115, 10.638], [9.104, 3.193, 10.649], [9.698, 5.969, 8.368]], "O": [[0.871, 9.667, 6.858], [5.992, 3.319, 4.375], [3.583, 10.421, 8.263], [6.058, 6.619, 4.46], [9.319, 5.995, 4.069], [9.019, 1.58, 9.122], [1.643, 8.451, 1.36], [6.366, 0.868, 6.736], [8.424, 9.066, 9.88], [9.259, 3.241, 4.063], [8.907, 7.276, 6.751], [3.354, 7.016, 7.308], [3.027, 0.194, 0.501], [0.724, 6.496, 7.586], [10.069, 4.281, 1.231], [0.902, 4.35, 5.845], [4.963, 5.432, 9.902], [3.676, 2.008, 6.141], [1.198, 1.166, 5.311], [1.462, 5.877, 2.349], [2.637, 4.472, 7.853], [10.475, 6.966, 10.364], [4.446, 5.379, 2.204], [10.479, 4.11, 9.18], [5.217, 2.282, 1.376], [1.463, 9.057, 9.454], [7.136, 4.799, 1.85], [7.245, 3.73, 9.806], [3.67, 8.022, 3.188], [7.523, 0.499, 3.854], [8.046, 9.933, 1.639], [2.567, 6.545, 10.166], [7.774, 6.357, 9.097], [1.42, 1.62, 8.641], [8.058, 8.795, 4.24], [6.126, 8.802, 6.271], [9.826, 8.23, 2.058], [5.616, 8.532, 9.023], [4.95, 10.301, 2.646], [1.593, 2.629, 2.937], [10.673, 8.92, 4.379], [3.515, 9.404, 5.673], [4.419, 2.292, 9.381], [2.17, 10.442, 2.896], [2.367, 3.668, 0.22], [5.656, 4.263, 7.052], [1.709, 6.904, 5.095], [8.534, 9.905, 7.001], [8.83, 4.487, 7.023], [3.364, 4.917, 5.102], [6.168, 0.074, 10.669], [8.045, 1.744, 0.916], [10.128, 0.339, 3.202], [9.639, 1.608, 6.453], [6.961, 7.314, 0.953], [0.047, 0.521, 0.454], [4.187, 8.71, 0.492]], "W": [[9.142, 9.632, 3.069], [3.522, 9.438, 2.028], [2.045, 5.793, 6.579], [1.303, 7.709, 10.607]], "Zn": [[3.515, 2.096, 0.449], [6.208, 2.143, 10.316], [5.327, 5.005, 5.278], [7.627, 2.351, 4.299], [3.066, 6.03, 3.43], [1.521, 3.572, 9.276], [7.188, 4.663, 8.076], [5.511, 2.467, 6.147], [3.604, 5.181, 0.488], [6.419, 8.885, 10.805], [9.84, 2.959, 7.763], [0.964, 0.983, 2.078], [3.271, 1.533, 7.937], [7.228, 10.237, 5.472], [4.939, 10.271, 6.887], [4.795, 8.1, 5.017], [7.906, 6.978, 5.086], [1.481, 0.24, 10.046], [4.457, 7.039, 8.982], [2.568, 8.905, 7.481], [10.044, 8.811, 6.381], [0.477, 0.749, 7.156], [8.802, 7.651, 0.396], [9.819, 4.597, 5.375], [5.585, 3.771, 2.488], [6.158, 6.464, 2.488], [10.319, 1.738, 4.583], [1.07, 4.061, 1.734], [8.857, 4.608, 2.654], [6.782, 5.498, 10.753], [4.434, 4.072, 8.579], [4.45, 10.327, 9.945], [8.123, 0.879, 7.572]]}}, "run_times": ["r²SCAN response to a field in our DFT code, 4 runs (99 to 102 atoms): 29 to 44 s each on one H100."]}